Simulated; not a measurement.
{"formula": "NiGaTeO6", "space_group": "P-31c", "property": "electronic permittivity and Born charges", "method": {"name": "HSE06 perturbation theory, with the ions held, on the structure from r²SCAN+U (U = 2.4 eV on Ni), in its magnetic order and averaged over that order's domains", "program": "dft", "known_error": "In our tests of HSE06 on 15 magnetic insulators, beside four in which it gave no value or didn't finish, the electronic permittivity was typically 6% from the measured one, and no crystal's mean error was much over 10%, except in two compounds of Eu, whose values were 20 and 51% too high."}, "notes": ["The indices and the reflectance, at normal incidence, hold well below the gap and above the vibrations, and the polarisability is by Clausius and Mossotti's relation. A single permittivity is a mean over directions, and the single index and the reflectance follow from the mean electronic permittivity. The principal indices are listed lowest first, and the birefringence is their spread.", "Tensors have x along a and y in the plane of a and b, and a Born tensor is that of the atom at its site's listed position, with a row for each direction of the field.", "The structure's stability wasn't tested in HSE06.", "The values leave out spin–orbit coupling.", "The remaining notes are on the crystal's structure and ground state.", "In our tests on oxides, the gap in r²SCAN with a U missed measured ones by 0.5 eV on average, and was about as often too wide as too narrow.", "r²SCAN+U can choose the wrong magnetic order, or give one to a crystal that really has none."], "caution": "Some of these results are doubtful; see the notes after them.", "values": {"electronic_permittivity": 12.7, "refractive_index": 3.57, "principal_refractive_indices": [2.697, 2.697, 4.866], "birefringence": 2.169, "reflectance_below_the_gap": 0.316, "electronic_polarisability_Å3_per_formula_unit": 18.2, "electronic_permittivity_tensor": [[7.27, 0, 0], [0, 7.27, 0], [0, 0, 23.7]], "born_charges_e": [{"site": "Ni", "mean": 1.71, "tensor": [[2.46, -0.18, 0], [0.18, 2.46, 0], [0, 0, 0.22]]}, {"site": "Ga", "mean": 3.92, "tensor": [[2.66, 0, 0], [0, 2.66, 0], [0, 0, 6.42]]}, {"site": "Te", "mean": 6.48, "tensor": [[2.96, 0, 0], [0, 2.96, 0], [0, 0, 13.53]]}, {"site": "O", "mean": -2.02, "tensor": [[-1.96, -1.0, -0.15], [-0.57, -0.73, -0.15], [0.16, -1.3, -3.36]]}]}, "structure": {"cell": {"a": 5.076, "c": 8.599}, "sites": [["Ni", "2b", 0, 0, 0], ["Ga", "2c", "1/3", "2/3", 0.25], ["Te", "2d", "2/3", "1/3", 0.25], ["O", "12i", 0.0069, 0.3515, 0.6294]], "relaxed_in": "r²SCAN+U (U = 2.4 eV on Ni)", "starting_structure": "a calculated one from the Alexandria database"}, "ground_state": {"method": "r²SCAN+U", "program": "dft", "energy_above_hull_meV_per_atom": 145, "magnetic_order": "antiferromagnetic"}, "notes_on_the_results": {"notes": ["Where the gap without exact exchange is narrow or closed, as it is here, HSE06's electronic permittivity can be far off.", "The remaining notes are on the crystal's structure and ground state.", "In its magnetic order, a distortion strains the crystal by up to 2.8% and shifts atoms by up to 0.08 Å, which is averaged out in the structure that is given.", "The ground state's band edges weren't searched for again with spin–orbit coupling, so its gap with that may be too wide."]}, "run_times": {"this_property": ["HSE06 single point (36 atoms, 24 k-points, spin-polarised): 21 min on 16 vCPUs (AMD EPYC).", "HSE06 DFPT permittivity and Born charges with their ground state (36 atoms, 24 k-points, further k-points of its own for the field's response, spin-polarised): 20 min on 32 vCPUs (AMD EPYC).", "Together these used 17 vCPU-hours."]}}